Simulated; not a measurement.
{"formula": "CaAcMo2O8", "space_group": "I-4", "property": "effective masses", "method": {"name": "r²SCAN+U without spin–orbit coupling or phonons, as the bare bands' conductivity masses, averaged over each edge's carriers at 300 K", "program": "The DFT code and BoltzTraP2 26.3.1"}, "notes": ["A carrier's mass is the harmonic mean over directions.", "The distance to the next band is the least at one k-point, among the states within 0.1 eV of the edge.", "A density-of-states mass is that of one band with both spins which would hold as many carriers.", "Spin–orbit coupling on its heavy atoms can change the masses markedly.", "The moments are held in their order, which a real crystal may have lost at 300 K. Another order, even of nearly the same energy, can halve or double a heavy mass.", "These masses can depend strongly on the U, and with the same U two codes differed by a quarter in one of our tests. Real carriers in such a crystal may hop as small polarons, which are left out.", "Coordinates of k are in the reciprocal axes of the conventional cell.", "The remaining notes are on the crystal's structure and ground state.", "The gap in r²SCAN+U may be too narrow, but a U on Mo or W can also open a gap in a crystal that is really a metal.", "r²SCAN+U can choose the wrong magnetic order, or give one to a crystal that really has none.", "A U can give moments to a compound with one d electron that really has none, as it does the metal SrVO₃, and VO₂, whose ions really pair."], "caution": "Some of these results are doubtful; see the notes after them.", "structure": {"cell": {"a": 5.406, "c": 11.615}, "sites": [["Ca", "2a", 0, 0, 0], ["Ac", "2c", 0, 0.5, 0.25], ["Mo", "2b", 0, 0, 0.5], ["Mo", "2d", 0, 0.5, 0.75], ["O", "8g", 0.1387, 0.2614, 0.8331], ["O", "8g", 0.1614, 0.7522, 0.4205]], "relaxed_in": "r²SCAN+U (U = 2.7 eV on Mo)", "starting_structure": "a calculated one from the Alexandria database"}, "values": {"electron_mass_mₑ": 2.5, "electron_masses_by_direction_mₑ": {"in the ab plane": 2.0, "along c": 4.5}, "electron_density_of_states_mass_mₑ": 1.5, "effective_density_of_conduction_states_at_300_K_per_cm3": 4.7e+19, "conduction_bottom_at": "zone-boundary point k = (0, 0, 1)", "distance_to_the_next_conduction_band_of_its_spin_eV": 0.09, "distance_to_the_conduction_bottom_of_the_other_spin_eV": 0.09, "hole_mass_mₑ": 5.7, "hole_masses_by_direction_mₑ": {"in the ab plane": 4.0, "along c": 40}, "hole_density_of_states_mass_mₑ": 7.5, "effective_density_of_valence_states_at_300_K_per_cm3": 5.2e+20, "valence_top_at": "near k = (0.49, 0.07, 0)", "distance_to_the_next_valence_band_of_its_spin_eV": 2.57, "distance_to_the_valence_top_of_the_other_spin_eV": 2.65}, "ground_state": {"method": "r²SCAN+U", "program": "dft", "energy_above_hull_meV_per_atom": 29, "magnetic_order": "ferromagnetic", "kind_of_order_is_decided_in_this_method": false}, "notes_on_the_results": {"notes": ["The remaining notes are on the crystal's structure and ground state.", "The magnetic order is undecided, since the lowest states are too close to rank with confidence.", "The gap depends on the order: in r²SCAN+U and on the same k-points, another state, with opposed spins and no net moment, has a gap that is 0.10 eV wider."], "on_the_method": {"known_error": "We have no test on magnets or on bands as narrow as its holes', whose masses depend strongly on the functional and the U, and whose real carriers often hop as small polarons."}}, "run_times": {"this_property": ["r²SCAN+U single point with band energies, 5 runs (12 atoms, 256 k-points, spin-polarised): from 29 s (bands at 3 k-points) to 2.0 min (bands at 320 k-points) on 16 vCPUs (Intel Xeon), summing to 6.8 min.", "BoltzTraP2, band interpolation and Boltzmann transport (12 atoms, 5 bands, 321 irreducible k-points): 6 s on 4 vCPUs (Intel Xeon).", "Together these used 1.8 vCPU-hours."]}}